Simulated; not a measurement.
{"formula": "LiC5H3O4N2·H2O", "space_group": "P1", "property": "spin–orbit splittings at the band edges", "method": {"name": "r²SCAN with spin–orbit coupling", "program": "dft", "known_error": "In our tests on 11 semiconductors with no atom heavier than tellurium, r²SCAN's split-off energies were typically 5% under the measured ones (in Carrier and Wei, arXiv:cond-mat/0403409), while its gaps are usually too narrow, and its spin splittings have had only one test against measurement (Sakano et al., arXiv:1205.3005)."}, "notes": ["The bands, and so the gap, were made self-consistent with spin–orbit coupling, with no atom moved.", "Coordinates of k are in the reciprocal axes of the conventional cell.", "The remaining notes are on the crystal's structure and ground state.", "The gap in r²SCAN+rVV10 is typically 20 to 30% too narrow, by our tests."], "structure": {"cell": {"a": 4.912, "b": 5.221, "c": 6.661, "alpha": 88.79, "beta": 78.18, "gamma": 78.93}, "sites": [["Li", "1a", 0.0007, 0.0003, 0.0029], ["C", "1a", 0.3885, 0.2966, 0.741], ["C", "1a", 0.6463, 0.2141, 0.387], ["C", "1a", 0.7614, 0.5241, 0.6031], ["C", "1a", 0.8115, 0.4026, 0.4173], ["C", "1a", 0.9214, 0.7272, 0.6542], ["O", "1a", 0.1267, 0.7713, 0.5199], ["O", "1a", 0.1964, 0.2592, 0.8818], ["O", "1a", 0.3054, 0.7877, 0.1178], ["O", "1a", 0.6753, 0.0913, 0.2235], ["O", "1a", 0.8339, 0.8317, 0.8277], ["N", "1a", 0.4446, 0.1701, 0.5542], ["N", "1a", 0.5569, 0.4699, 0.7596], ["H", "1a", 0.232, 0.7457, 0.2608], ["H", "1a", 0.3216, 0.0331, 0.5415], ["H", "1a", 0.4466, 0.8915, 0.1306], ["H", "1a", 0.5104, 0.5739, 0.8962], ["H", "1a", 0.9727, 0.4434, 0.2906]], "relaxed_in": "r²SCAN+rVV10", "starting_structure": "a measured one from the Crystallography Open Database"}, "values": {"r²SCAN_gap_without_the_coupling_eV": 3.25, "r²SCAN_gap_with_the_coupling_eV": 3.25, "valence_top_at": "near k = (0.29, 0.54, −0.25)", "conduction_bottom_at": "zone-boundary point k = (0, 0.5, 0)", "valence_spin_splitting_meV": 1, "conduction_spin_splitting_meV": 0, "conduction_spin_splitting_coefficient_α_eV_Å": "under 0.05"}, "ground_state": {"method": "r²SCAN+rVV10", "program": "dft", "energy_above_hull_meV_per_atom": 84, "magnetic_order": "none"}, "notes_on_the_results": {"notes": ["Without the coupling, neither edge is a threefold level that lies clear of the other bands, so no split-off energy is given.", "Spins at the valence edge: the band's two branches lie within 1 meV of each other. The edge is a valley away from the k-points at which time reversal makes them meet, so it has no linear coefficient.", "Spins at the conduction edge: the band's two branches lie within 1 meV of each other. Near the zone-boundary point k = (0, 0.5, 0) they have no splitting that is linear in k, or one with a coefficient under 0.05 eV Å."]}, "run_times": {"this_property": ["r²SCAN single point (18 atoms, 60 k-points): 12 s on 4 vCPUs (AMD EPYC).", "r²SCAN single point (18 atoms, 252 k-points): 13 s on 16 vCPUs (AMD EPYC).", "r²SCAN single point with band energies, 2 runs (18 atoms, 60 k-points): 7 s (bands at 46 k-points) and 14 s (bands at 203 k-points) on 16 vCPUs (AMD EPYC).", "r²SCAN+SOC single point with band energies (18 atoms, 60 k-points, with a search for the band edges over many further k-points): 29 s on 16 vCPUs (AMD EPYC).", "Together these used 18 vCPU-minutes."]}}